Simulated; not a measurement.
{"reaction": "Zn(NEt2)2 + HF → ZnF(NEt2) + HNEt2", "what": "Exchange of NEt2 in bis(diethylamido)zinc with HF, in the gas", "ligands": {"NEt2": "diethylamido"}, "about": "Each species is calculated as one uncharged molecule in vacuum, in its lowest form found, whatever its form in a real solid, liquid or vapour. Molecules are chosen to fill series, and some have never been made.", "series": ["Exchange of X in ZnX2 with HF, in the gas", "Exchange of NEt2 in Zn(NEt2)2 with a co-reactant, in the gas"], "method": {"program": "The DFT code, in Gaussian basis sets, with all electrons and scalar relativity (X2C).", "structures": "Shapes, conformers and spins were searched with the learned potential OrbMol-v2. The lowest few of each spin were then relaxed in PBE0-D3(BJ), which also gave the harmonic vibrations. That used x2c-TZVPPall on C and H, and the energies' basis on other atoms.", "energies": "Single points on those structures, each with a search for lower electronic states, in x2c-TZVPPall (quadruple zeta from K on) with added diffuse functions, and with no counterpoise correction. Open shells are unrestricted, and so is a singlet where that lowers it. Each species has the spin that is lowest in ωB97M-V, which is the main method. ωB97M(2) is a double hybrid.", "CCSD(T)": "On restricted Hartree–Fock orbitals, in x2c-TZVPPall, plus MP2's change on going to x2c-QZVPPall with added diffuse functions. Hf to Hg instead have cc-pwCVTZ-PP and cc-pwCVQZ-PP, with core potentials. The valence is correlated, with any shells just under it, and the rest is frozen. It isn't extrapolated to a complete basis.", "thermal_terms": "An ideal gas at 1 bar, of rigid rotors with PBE0-D3(BJ)'s unscaled harmonic vibrations. The entropy of modes under about 100 cm⁻¹ is damped by Grimme's formula. Only one conformer counts, so entropies and free energies of floppy molecules are rough. All the methods share these terms, and the spin–orbit shift.", "charges_and_bond_orders": "Intrinsic charges and spin populations come from the DFT code's own form of intrinsic atomic orbitals, and bond orders are Wiberg–Mayer indices in similar orbitals.", "spin_orbit_coupling": "Only degenerate radicals' first-order lowering is counted, from their PBE0 orbitals, or for a free atom from the DFT code's built-in PBE atom."}, "check_against_measurements": "This reaction counts as unchecked, as the check had too few cases like it. On 30 measured exchange enthalpies (nearly all the mean, per ligand, of replacing all of a centre's halides, methyls or hydrides with HF or water), ωB97M-V is off by a mean of 5 kJ/mol (11%), and passes the marks that were set beforehand.", "check_of_the_search": "Of 139 random reactions that were searched again, with 2.5 times the effort and other random starts, 0 of 263 species and 2 of 32 saddles came out over 4 kJ/mol lower. The largest fall in a barrier was 41 kJ/mol (13%). The reaction enthalpies moved by a mean of 0.1 kJ/mol (0.04%). That leaves out 1 whose repeat hadn't ended.", "products_less_reactants": {"enthalpy_at_298_K_kJ_per_mol": {"ωB97M-V": -51.2, "PBE0-D3(BJ)": -48.3, "r²SCAN-D4": -50.7, "ωB97M(2)": -46.9, "CCSD(T)": -35.5}, "agreement": "The 5 values agree on its sign. They span 16 kJ/mol, or 31% of ωB97M-V's.", "its_parts_kJ_per_mol": {"ωB97M-V electronic energy": -57.1, "spin–orbit shift": 0.0, "PBE0-D3(BJ) zero-point energy": 10.9, "heating to 298 K": -5.0}, "PBE0-D3(BJ)_entropy_at_298_K_J_per_mol_K": 45, "ωB97M-V_Gibbs_energy_at_1_bar_kJ_per_mol": {"298 K": -65, "500 K": -75, "700 K": -86}, "D3(BJ)_dispersion's_part_of_PBE0's_value_kJ_per_mol": 13.1}, "barrier": {"path": "One step, in the reactant's spin, in which one molecule of the co-reactant binds to the centre, and passes a hydrogen to the leaving ligand's donor atom. No other mechanism was searched, and one may be faster. Any complex of the two reactants isn't calculated here. Where a Lewis acid meets a base such as NH3 or H2O, the barrier from their complex can be higher by 100 kJ/mol or more.", "no_result": "In 32 tries the learned potential OrbMol-v2 found no saddle point that joins these reactants and products. That doesn't show that there is none."}, "species": [{"species": "Zn(NEt2)2", "name": "bis(diethylamido)zinc", "formula": "C8H20N2Zn", "spin": "singlet", "starts_relaxed": {"by the learned potential": 52, "by DFT, until clearly higher": 1}, "in_PBE0-D3(BJ)": {"bonds_to_the_centre": [{"ligand": "NEt2", "count": 2, "distances_Å": {"Zn–N": 1.801}, "bond_order": 0.53, "relaxed_force_constant_N_per_m": 347, "ligand's_intrinsic_charge_e": -0.67}], "angles_degrees": {"N–Zn–N": [180]}, "centre's_charge_e": {"intrinsic": 1.34, "Bader": 1.07}, "dipole_moment_D": 0.01, "highest_filled_level_eV": -5.58, "orbital_gap_eV": 5.37, "zero_point_energy_kJ_per_mol": 723.9, "entropy_at_298_K_J_per_mol_K": 520, "strongest_harmonic_infrared_bands_[cm⁻¹,km/mol]": [[1228, 154], [1252, 182], [2941, 566], [2943, 231], [3123, 157]], "atoms_Å": "Zn 0.000 0.000 0.000; C 0.384 1.466 -2.598; C -0.771 0.494 -2.704; N -0.997 -0.228 -1.482; C -2.091 -1.156 -1.560; C -2.306 -1.910 -0.266; H 0.200 2.210 -1.816; H 1.316 0.944 -2.359; H 0.536 2.002 -3.536; H -1.679 1.048 -2.995; H -0.573 -0.206 -3.533; H -3.023 -0.628 -1.825; H -1.922 -1.882 -2.373; H -3.141 -2.607 -0.349; H -2.528 -1.223 0.556; H -1.416 -2.488 0.003; C 2.443 -1.599 0.718; C 2.159 -0.561 1.780; N 0.994 0.227 1.484; C 0.706 1.220 2.481; C -0.517 2.043 2.143; H 1.605 -2.295 0.616; H 3.330 -2.184 0.964; H 2.616 -1.129 -0.255; H 2.042 -1.067 2.753; H 3.044 0.089 1.890; H 1.568 1.898 2.608; H 0.557 0.744 3.465; H -0.717 2.789 2.914; H -1.405 1.409 2.058; H -0.384 2.573 1.195"}}, {"species": "HF", "name": "hydrogen fluoride", "formula": "HF", "smiles": "F", "spin": "singlet"}, {"species": "ZnF(NEt2)", "name": "(diethylamido)fluorozinc", "formula": "C4H10FNZn", "spin": "singlet", "starts_relaxed": {"by the learned potential": 32, "by DFT, until clearly higher": 1}, "in_PBE0-D3(BJ)": {"bonds_to_the_centre": [{"ligand": "F", "count": 1, "distances_Å": {"Zn–F": 1.735}, "bond_order": 0.35, "relaxed_force_constant_N_per_m": 399, "ligand's_intrinsic_charge_e": -0.79}, {"ligand": "NEt2", "count": 1, "distances_Å": {"Zn–N": 1.79}, "bond_order": 0.58, "relaxed_force_constant_N_per_m": 363, "ligand's_intrinsic_charge_e": -0.63}], "angles_degrees": {"F–Zn–N": [180]}, "centre's_charge_e": {"intrinsic": 1.42, "Bader": 1.2}, "dipole_moment_D": 2.92, "highest_filled_level_eV": -6.05, "orbital_gap_eV": 5.45, "zero_point_energy_kJ_per_mol": 367.1, "entropy_at_298_K_J_per_mol_K": 405, "strongest_harmonic_infrared_bands_[cm⁻¹,km/mol]": [[702, 85], [1232, 92], [1247, 55], [2957, 197], [2963, 98]], "atoms_Å": "Zn 0.000 0.000 0.000; F -0.511 -0.863 1.416; C 1.753 2.399 0.026; C 1.373 2.051 -1.396; N 0.531 0.887 -1.461; C 0.134 0.500 -2.788; C -0.747 -0.729 -2.781; H 0.864 2.614 0.628; H 2.303 1.577 0.497; H 2.392 3.282 0.063; H 2.291 1.891 -1.985; H 0.867 2.915 -1.855; H -0.404 1.326 -3.282; H 1.022 0.304 -3.409; H -1.041 -1.014 -3.792; H -1.665 -0.551 -2.211; H -0.224 -1.584 -2.340"}}, {"species": "HNEt2", "name": "diethylamine", "formula": "C4H11N", "smiles": "CCNCC", "spin": "singlet"}], "run_times": ["search over shapes, conformers and spins, with the learned potential OrbMol-v2, 4 runs (2 to 31 atoms): 10 to 219 s each on 4 vCPUs (AMD EPYC).", "PBE0-D3(BJ) relaxations and vibrations, in the DFT code (31 atoms): 205 s on 16 vCPUs (AMD EPYC).", "single points in four functionals, with PBE0's charges and bond orders, in the DFT code (31 atoms): 132 s on 16 vCPUs (AMD EPYC).", "PBE0-D3(BJ) relaxations and vibrations, in the DFT code, 2 runs (2 to 16 atoms): 4 to 40 s each on 4 vCPUs (AMD EPYC).", "single points in four functionals, with PBE0's charges and bond orders, in the DFT code, 2 runs (2 to 16 atoms): 9 to 66 s each on 4 vCPUs (AMD EPYC).", "PBE0-D3(BJ) relaxations and vibrations, in the DFT code (17 atoms): 141 s on 8 vCPUs (AMD EPYC).", "single points in four functionals, with PBE0's charges and bond orders, in the DFT code (17 atoms): 102 s on 8 vCPUs (AMD EPYC).", "CCSD(T) in a triple-zeta basis, and MP2 in a quadruple-zeta one, in the DFT code (31 atoms): 43 s on one H200.", "CCSD(T) in a triple-zeta basis, and MP2 in a quadruple-zeta one, in the DFT code (2 atoms): 3 s on 4 vCPUs (AMD EPYC).", "CCSD(T) in a triple-zeta basis, and MP2 in a quadruple-zeta one, in the DFT code, 2 runs (16 to 17 atoms): 30 to 298 s each on 16 vCPUs (AMD EPYC).", "search for the saddle point, with the learned potential OrbMol-v2 (33 atoms): 1,168 s on 4 vCPUs (AMD EPYC)."]}